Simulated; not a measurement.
{"subject": "2H-WS₂ with I on 1% of the S sites (3.7×10²⁰ cm⁻³)", "series": ["Dopants on 1% of the S sites of 2H-WS₂ (3.7×10²⁰ cm⁻³)", "I on S in 2H-WS₂"], "host": {"name": "2H-WS₂", "space_group": "P6_3/mmc", "conventional_vectors_ang": {"a": [3.17, 0.0, 0.0], "b": [-1.585, 2.746, 0.0], "c": [0.0, 0.0, 12.494]}, "about": "Its lattice was relaxed beforehand in our DFT code, with r²SCAN+rVV10. It's the bulk layered crystal, and not a monolayer. Where the cell has several layers, only one holds a dopant.", "conduction_edge_at": "0.53 of the way from Γ to K", "valence_edge_at": "Γ"}, "cell": {"about": "One neutral dopant in a periodic cell with the undoped lattice, so the dopants form an ordered array, all of them substitutional, with no pairs, clusters or compensating defects. It doesn't show whether so much can be dissolved, or how much of it would be active in a real sample. In particular, one neutral dopant can't form a negative DX centre by taking another's electron.", "formula": "W50S99I", "nearest_dopants_apart_ang": 12.5, "vectors_ang": [[0.0, 0.0, 12.494], [7.926, 13.729, 0.0], [-7.926, 13.729, 0.0]]}, "structure": {"method": "r²SCAN+rVV10 in VASP 6.6.1 (our patched build), on a k-mesh of 3×3×3, through Γ, with our own optimiser. PBEsol first relaxed 6 starts with no symmetry in a cell of 72 atoms: the dopant on its site, with its neighbours moved out or in, with a bond broken in either of two ways, and shaken. r²SCAN+rVV10 then relaxed the lowest few there, each with the symmetry that it nearly had, and the best once more with no symmetry and a bond stretched. The lowest, and up to three others that might be lower at this concentration, were then relaxed in this cell. A form with less symmetry is taken only if it's lower by about 0.03 eV. In r²SCAN+rVV10, a dopant whose valence differs from the replaced atom's began with a moment, and unless one is given lost it, or was lower without it. A hybrid's own relaxation, which wasn't run, might trap a carrier that this leaves free.", "site": "S site, beside 3 W", "point_group": "3m", "keeps_the_site's_symmetry": true, "dopant's_move_ang": 0.43, "bonds_ang": ["W 2.754", "W 2.754", "W 2.754"], "the_replaced_atom's_bonds_ang": ["W 2.409", "W 2.409", "W 2.409"], "atoms_near_the_dopant_ang": ["I 0.000 0.000 0.000", "W 0.000 1.890 2.003", "W 1.637 -0.945 2.003", "W -1.637 -0.945 2.003", "S -1.603 2.784 0.440", "S 1.610 -2.780 0.440", "S 1.603 2.784 0.440", "S 3.213 -0.004 0.440", "S -1.610 -2.780 0.440", "S -3.213 -0.004 0.440", "S 0.000 1.842 -2.726", "S 1.595 -0.921 -2.726", "S -1.595 -0.921 -2.726", "S 0.000 0.000 3.496", "W 3.164 1.827 2.009", "W -3.164 1.827 2.009", "W 0.000 -3.653 2.009"]}, "lattice_strain": {"method": "r²SCAN+rVV10 in VASP 6.6.1 (our patched build): the doped cell's stress, less the undoped cell's and corrected for the plane waves' cutoff and the forces left on its atoms, over the host's stiffness. This is the strain that would free the cell, to first order, averaged over the dopant's orientations. It includes the free carriers' own effect. The bands below are at the undoped lattice, and the gap's further change is the undoped host's under this strain, in r²SCAN+rVV10.", "known_error": "Against measured lattices, for 17 dopants in Si, Ge, diamond, GaAs, GaSb and two oxides, the median error in the strain over the dopants' density was 0.25 Å³, or 9%, with every sign right, which passed our check. In those oxides, Nb's in SrTiO₃ was 1% too large, and Sn's in In₂O₃ 37% too small. It has no layered host.", "mean_linear_strain_percent": 0.179, "by_axis_percent": {"across c": 0.055, "along c": 0.426}, "linear_strain_over_the_dopants'_density_ang3": 4.87, "gap's_further_change_eV": 0.022}, "bands": {"method": "Each method is a self-consistent run in VASP 6.6.1 (our patched build) on the structure above, with a Gaussian smearing of 0.08 eV and no spin–orbit coupling. Our own script unfolds its orbitals by projecting them on the host's Bloch states. A doped cell's band edge is where most of the weight of the host's edge state has gone, so the dopant's own states may lie in the gap beyond it. Where the dopant splits degenerate states, an edge or valley is the mean of those that fold onto one k-point of the cell. Changes are from the same cell with no dopant, and an edge's own shift is against the mean potential at the cores of the host's atoms beyond the dopant's neighbours. A share on an atom is that of the weight within all the atoms' spheres. Carriers count as free where over half of their orbital (or 35%, if that gives a whole number of them) lies on the host's few states nearest the edge, or nearly all on its nearest dozen, and the edge itself holds some. Two filled orbitals that share one such state evenly count as one. The plane waves reach 330 eV, with the PAW files I_GW, S_GW and W_sv. Levels are from the doped cell's valence edge, and their ranges are over the k-points that were run. The dopant's own are the states with over a quarter of their weight on it, within the energies that were looked at. For these levels, an edge that isn't well defined is taken as the undoped cell's, aligned by the potential at the cores, or, in a cell with no free carriers or partly filled band, as its lowest empty level, if that is higher.", "known_error": "Which of a dopant's carriers are bound, and its own levels, weren't checked against measurements, and one dopant in a cell can't be a mixture of charge states. Mo on 6.25% of In₂O₃'s In sites has no free electrons here in HSE06, though measured Mo-doped films have 2 to 5×10²⁰ cm⁻³. In our tests on F in ZnO and Al in Si, a cutoff of 620 eV with finer grids moved the meta-GGAs' change of gap, Fermi level and mass by at most 1%. For Al in 54 atoms of Si, a finer k-mesh moved HSE06's by 3%, 1% and under 1%. The array's shape matters. For 147 dopants in two shapes of cell, scaled to one concentration, r²SCAN's change of gap differed by a median of 0.012 eV (28% of it), and for one in ten by over 0.04 eV, or more than its own size.", "r²SCAN, a meta-GGA": {"k_mesh": "3×3×3, through Γ", "spin": "It was started with a moment, and lost it.", "outcome": "The dopant mixes so strongly with the host's conduction band that its electrons are neither clearly free nor clearly bound, so they are given no number, Fermi level or mass.", "undoped_gap_eV": 1.149, "conduction_edge": {"note": "It isn't well defined, since the dopant spreads its weight over levels that lie well apart.", "split_between": [{"shift_eV": -0.117, "weight_percent": 61}, {"shift_eV": 0.022, "weight_percent": 19}, {"shift_eV": 0.084, "weight_percent": 13}]}, "valence_edge": {"shift_eV": -0.012, "weight_kept_percent": 99, "on_the_dopant_percent": 0.1}, "next_valleys": [{"band": "conduction", "at": "0.25 of the way from K to H", "from_the_edge_when_undoped_eV": 0.169, "change_eV": null}], "conduction_band_at_the_level_that_one_electron_for_each_dopant_would_reach": {"slope_over_the_undoped_band's": 0.82, "with_only_the_seven_nearest_put_down_to_the_array": 0.79, "with_the_array's_own_slowing": 0.8, "weight_kept_percent": 56, "on_the_dopant_percent": 6.6, "mostly_in_its_shell": "p", "on_the_replaced_atom_when_undoped_percent": 0.3}, "notes": ["It may also have a state with a moment, as another method does. Their energies weren't compared."]}, "TASK, a meta-GGA made for band gaps": {"k_mesh": "3×3×3, through Γ", "spin": "It was started with a moment, and the array's moments are all parallel. An edge's level is the two spins' mean.", "outcome": "The dopant mixes so strongly with the host's conduction band that its electrons are neither clearly free nor clearly bound, so they are given no number, Fermi level or mass.", "moment_bohr_magnetons": {"cell": 0.84, "in_the_dopant's_sphere": 0.05, "in_its_neighbours'": 0.49}, "undoped_gap_eV": 1.374, "conduction_edge": {"note": "It isn't well defined, since the dopant spreads its weight over levels that lie well apart.", "split_in_the_majority_spin_between": [{"shift_eV": -0.182, "weight_percent": 43}, {"shift_eV": 0.012, "weight_percent": 31}, {"shift_eV": 0.057, "weight_percent": 17}]}, "valence_edge": {"shift_eV": -0.011, "weight_kept_percent": 99, "on_the_dopant_percent": 0.1, "minority_spin_over_majority_eV": 0.013}, "next_valleys": [{"band": "conduction", "at": "0.25 of the way from K to H", "from_the_edge_when_undoped_eV": 0.022, "change_eV": null}], "impurity_bands_in_the_gap": [{"spin": "majority", "mean_eV": 1.29, "range_eV": [1.2, 1.34], "filled_percent": 46, "on_the_dopant_percent": 10, "on_its_neighbours_percent": 45, "can_hold_electrons": 2}], "energies_looked_at_eV": [-1.2, 2.3]}, "LAK, a meta-GGA made for gaps and bonding": {"k_mesh": "3×3×3, through Γ", "spin": "It was started with a moment, and the array's moments are all parallel. An edge's level is the two spins' mean.", "outcome": "The dopant mixes so strongly with the host's conduction band that its electrons are neither clearly free nor clearly bound, so they are given no number, Fermi level or mass.", "moment_bohr_magnetons": {"cell": 0.68, "in_the_dopant's_sphere": 0.03, "in_its_neighbours'": 0.41}, "undoped_gap_eV": 1.193, "conduction_edge": {"note": "It isn't well defined, since the dopant spreads its weight over levels that lie well apart.", "split_in_the_majority_spin_between": [{"shift_eV": -0.158, "weight_percent": 48}, {"shift_eV": 0.02, "weight_percent": 29}, {"shift_eV": 0.077, "weight_percent": 15}]}, "valence_edge": {"shift_eV": -0.012, "weight_kept_percent": 99, "on_the_dopant_percent": 0.1, "minority_spin_over_majority_eV": 0.013}, "next_valleys": [{"band": "conduction", "at": "0.25 of the way from K to H", "from_the_edge_when_undoped_eV": 0.163, "change_eV": null}], "impurity_bands_in_the_gap": [{"spin": "majority", "mean_eV": 1.15, "range_eV": [1.05, 1.19], "filled_percent": 43, "on_the_dopant_percent": 10, "on_its_neighbours_percent": 43, "can_hold_electrons": 1}], "energies_looked_at_eV": [-1.2, 2.2]}, "no_result": {"HSE06": "It wasn't run in this cell."}}, "run_times": ["PBEsol relaxation of a doped cell in VASP, 6 runs (72 atoms): 632 to 1,005 s each on 8 vCPUs (AMD EPYC).", "r²SCAN+rVV10 relaxation of a doped cell in VASP, 4 runs (72 to 150 atoms): 947 to 4,834 s each on 32 vCPUs (AMD EPYC).", "r²SCAN bands of the doped cell in VASP, 2 runs (150 atoms): 2,366 to 5,473 s each on 32 vCPUs (AMD EPYC, Intel Xeon).", "r²SCAN bands of the undoped cell in VASP (150 atoms): 1,731 s on 32 vCPUs (Intel Xeon).", "r²SCAN bands of the undoped cell with carriers in a uniform background in VASP (150 atoms): 2,369 s on 32 vCPUs (AMD EPYC).", "TASK bands of the doped cell in VASP (150 atoms): 4,405 s on 32 vCPUs (AMD EPYC).", "TASK bands of the undoped cell in VASP (150 atoms): 4,537 s on 32 vCPUs (AMD EPYC).", "TASK bands of the undoped cell with carriers in a uniform background in VASP (150 atoms): 2,156 s on 32 vCPUs (AMD EPYC).", "LAK bands of the doped cell in VASP (150 atoms): 5,776 s on 32 vCPUs (AMD EPYC).", "LAK bands of the undoped cell in VASP (150 atoms): 2,653 s on 32 vCPUs (AMD EPYC).", "LAK bands of the undoped cell with carriers in a uniform background in VASP (150 atoms): 1,913 s on 32 vCPUs (AMD EPYC).", "r²SCAN+rVV10 stress of the doped cell in VASP (150 atoms): 8,014 s on 32 vCPUs (AMD EPYC).", "r²SCAN+rVV10 stress of the undoped cell in VASP (150 atoms): 2,596 s on 32 vCPUs (AMD EPYC)."]}